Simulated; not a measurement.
{"material": "amorphous Zn₇₄Al₁₈In₈ oxide", "family": "amorphous oxide semiconductors", "design": {"base": "Zn", "second": "In", "second_percent": 8, "third": "Al", "third_percent": 18, "fourth": null, "fourth_percent": 0}, "nominal_atomic_percent": {"Al": 8.45, "In": 3.76, "O": 53.05, "Zn": 34.74}, "method": "One cell of this glass, which learned potentials quenched from the melt and DFT then relaxed. One cell's values scatter about the glass's. Springs kept the hot anions from pairing. So fast a quench leaves more disorder than a real glass has, and the composition may really crystallise or unmix. VASP then calculated the cells in r²SCAN+rVV10 at one k-point, without spin. A cell counts as relaxed if no force is over 0.15 eV/Å. A learned potential proposes how the ions follow a strain or a field, and directions in which it slides are pinned. That can leave one cell's modulus a fifth too high. The moduli are Voigt's averages, an upper bound. Neighbours are counted within 1.32 times the cation's usual distance to its three nearest anions, and their means are over the cations. The mean bond length averages each kind of bond's median. The formation energy is from the elements' crystals and molecules, whose runs had their own cutoff and k-meshes, with no correction. The electrons' responses are plain r²SCAN's. ε∞ is from our DFT code, by perturbation theory on a 3×3×3 mesh, with the cells as VASP had relaxed them. The ions' part of κ is VASP's, with Born charges from a finite field at one k-point. The spectrum is VASP's, of independent electrons on a 3×3×3 mesh, with the empty bands raised by HSE06's shift. Tauc's line is fitted where α is 30,000 to 200,000 per cm, and no gap is given where it ends well below the cells' lowest transitions. The index is at 633 nm, from our DFT code's ε∞, with that spectrum's dispersion.", "check_against_measurements": {"summary": "Against measurements on dense films and bulk glasses of oxides and oxynitrides, this method's mean error, and its root-mean-square error in a change, were: density 1% low and 5% (45 cases); Young's modulus 18% low and 21% (29 cases); index 1% high and 3% (34 cases); dielectric constant κ 3% low and 37% (76 cases); Tauc gap 13% low and 23% (31 cases, and 1 with no value). Over amorphous materials of all sorts, they were 1% high and 2% for 50 bond lengths, and 1% high and 13% for 53 coordination numbers. No formation energy or thermal conductivity was compared. Those cases had ε∞ from VASP's finite field at one k-point, so the index and κ with our DFT code's ε∞ haven't been compared with measurements.", "properties": {"density": {"bar": "met", "least_change_taken_as_resolved": "12%"}, "Young's modulus": {"bar": "missed, with an error in a change of 21% (23% among films), against a bar of 11% and 64% for predicting no change", "least_change_taken_as_resolved": "26%"}, "refractive index": {"bar": "missed, with an error in a change of 4.1% among films, against a bar of 3.5% and 19% for predicting no change", "least_change_taken_as_resolved": "7%"}, "dielectric constant κ": {"bar": "missed, with an error in a change of 37% (45% among films), against a bar of 15% and 90% for predicting no change", "least_change_taken_as_resolved": "57%"}, "mean bond length": {"bar": "missed, with an error in a change of 2.7% among films, against a bar of 2% and 22% for predicting no change", "least_change_taken_as_resolved": "4%"}, "mean coordination number": {"bar": "missed, with an error in a change of 13% (15% among films), against a bar of 10% and 69% for predicting no change", "least_change_taken_as_resolved": "17%"}}}, "atoms_in_the_cell": {"Al": 8, "In": 4, "O": 52, "Zn": 34}, "density_g_per_cm3": 5.257, "youngs_modulus_gpa": 107.148, "mean_coordination": 4.326, "mean_bond_length_angstrom": 1.973, "formation_energy_ev_per_atom": -1.909, "static_dielectric_constant": 11.507, "refractive_index": 2.024, "bulk_modulus_gpa": 110.801, "shear_modulus_gpa": 40.016, "electronic_dielectric_constant": 3.91, "hse06_gap_between_levels_at_gamma_ev": 2.589, "failures": [], "structure_from_the_learned_potential": {"cubic_cell_side_angstrom": 10.592, "positions_angstrom": {"Al": [[3.162, 5.149, 4.504], [8.808, 5.63, 9.703], [5.916, 5.387, 0.169], [4.939, 9.579, 6.697], [10.504, 7.61, 5.488], [2.776, 8.405, 4.944], [5.768, 2.557, 9.521], [10.087, 1.94, 7.046]], "In": [[4.723, 3.234, 2.124], [0.093, 4.732, 3.385], [4.8, 2.529, 6.123], [0.887, 4.467, 10.37]], "O": [[1.355, 5.621, 1.562], [2.114, 10.164, 1.366], [1.073, 8.457, 4.496], [5.04, 7.023, 0.498], [2.632, 7.572, 9.785], [8.899, 8.199, 4.972], [7.448, 9.654, 0.347], [5.729, 0.493, 6.1], [7.616, 2.175, 1.274], [0.636, 0.886, 3.58], [2.775, 1.899, 6.101], [0.252, 0.346, 6.643], [3.142, 1.917, 2.682], [5.115, 6.051, 8.055], [1.795, 4.081, 4.245], [2.369, 0.365, 8.999], [10.087, 1.075, 0.927], [6.747, 5.543, 4.941], [9.008, 3.375, 3.486], [6.874, 7.685, 2.869], [9.992, 8.695, 1.977], [3.572, 8.966, 3.517], [6.926, 1.333, 9.047], [4.364, 2.789, 8.425], [9.207, 5.896, 2.474], [4.958, 1.849, 0.384], [9.339, 4.148, 0.021], [4.049, 5.225, 2.99], [5.264, 9.201, 8.377], [10.171, 5.9, 5.137], [0.281, 7.786, 7.17], [0.086, 9.601, 9.644], [6.353, 4.672, 1.779], [1.673, 2.579, 0.049], [5.745, 8.317, 5.678], [5.786, 2.647, 4.058], [4.176, 4.621, 0.178], [6.567, 4.098, 9.651], [8.549, 5.485, 7.97], [3.86, 4.417, 5.96], [7.459, 6.396, 10.482], [0.308, 3.407, 6.605], [10.383, 6.439, 9.953], [8.733, 1.826, 5.92], [8.278, 0.17, 3.686], [1.895, 4.948, 8.515], [8.155, 9.759, 7.58], [5.621, 10.456, 2.661], [3.252, 6.754, 5.22], [3.235, 9.422, 6.316], [6.675, 3.257, 6.7], [9.763, 1.915, 8.725]], "Zn": [[6.465, 0.824, 4.142], [10.424, 6.948, 1.273], [6.723, 4.834, 7.794], [8.306, 6.389, 4.161], [6.908, 9.912, 9.085], [10.062, 9.453, 7.847], [5.081, 6.341, 6.111], [9.071, 1.607, 2.517], [9.817, 0.507, 4.889], [2.189, 0.289, 7.068], [7.482, 3.487, 4.872], [8.445, 8.924, 3.127], [7.543, 8.668, 6.215], [9.426, 9.844, 0.472], [3.833, 4.729, 8.811], [3.268, 6.13, 1.125], [8.217, 4.164, 1.747], [4.501, 7.637, 9.224], [3.702, 0.014, 2.413], [2.157, 3.747, 6.848], [8.633, 2.259, 10.208], [1.365, 1.449, 1.661], [2.046, 2.069, 4.318], [1.225, 6.937, 8.612], [6.477, 0.647, 1.115], [9.84, 4.931, 6.781], [5.434, 8.702, 3.636], [0.57, 1.026, 9.685], [2.03, 9.348, 10.171], [3.288, 1.827, 9.837], [0.967, 9.549, 2.846], [7.356, 1.294, 7.153], [6.762, 7.924, 0.882], [5.883, 5.879, 3.214]]}}, "structure_relaxed_by_dft": {"cubic_cell_side_angstrom": 10.562, "positions_angstrom": {"Al": [[3.137, 5.138, 4.489], [8.788, 5.618, 9.673], [5.898, 5.38, 0.178], [4.918, 9.55, 6.681], [10.47, 7.593, 5.466], [2.745, 8.384, 4.921], [5.759, 2.547, 9.501], [10.052, 1.936, 7.001]], "In": [[4.711, 3.231, 2.118], [0.098, 4.725, 3.367], [4.797, 2.525, 6.105], [0.893, 4.463, 10.34]], "O": [[1.344, 5.6, 1.572], [2.114, 10.148, 1.339], [1.047, 8.461, 4.474], [5.03, 7.013, 0.511], [2.628, 7.521, 9.774], [8.863, 8.177, 4.97], [7.427, 9.622, 0.36], [5.711, 0.487, 6.084], [7.585, 2.182, 1.281], [0.626, 0.898, 3.55], [2.776, 1.903, 6.089], [0.249, 0.342, 6.601], [3.133, 1.925, 2.673], [5.105, 6.042, 8.039], [1.784, 4.06, 4.241], [2.363, 0.346, 8.965], [10.051, 1.088, 0.903], [6.731, 5.524, 4.955], [9.0, 3.37, 3.479], [6.855, 7.644, 2.887], [9.964, 8.675, 1.968], [3.541, 8.92, 3.484], [6.927, 1.329, 9.046], [4.366, 2.769, 8.393], [9.172, 5.883, 2.456], [4.942, 1.839, 0.387], [9.32, 4.132, 0.009], [4.024, 5.221, 2.981], [5.24, 9.187, 8.363], [10.157, 5.888, 5.11], [0.292, 7.765, 7.142], [0.084, 9.561, 9.617], [6.329, 4.664, 1.783], [1.672, 2.576, 0.03], [5.71, 8.277, 5.67], [5.766, 2.642, 4.045], [4.16, 4.611, 0.186], [6.548, 4.093, 9.633], [8.521, 5.503, 7.94], [3.876, 4.417, 5.932], [7.441, 6.383, 10.455], [0.304, 3.399, 6.576], [10.363, 6.419, 9.917], [8.7, 1.811, 5.877], [8.257, 0.161, 3.665], [1.892, 4.924, 8.473], [8.125, 9.736, 7.559], [5.606, 10.417, 2.667], [3.193, 6.733, 5.217], [3.22, 9.396, 6.285], [6.669, 3.237, 6.693], [9.728, 1.893, 8.679]], "Zn": [[6.456, 0.823, 4.141], [10.385, 6.935, 1.26], [6.709, 4.824, 7.767], [8.276, 6.367, 4.148], [6.89, 9.883, 9.073], [10.033, 9.429, 7.821], [5.041, 6.306, 6.096], [9.052, 1.609, 2.515], [9.788, 0.465, 4.864], [2.176, 0.287, 7.037], [7.487, 3.462, 4.869], [8.421, 8.888, 3.117], [7.505, 8.606, 6.221], [9.394, 9.826, 0.469], [3.828, 4.71, 8.789], [3.252, 6.134, 1.128], [8.191, 4.148, 1.739], [4.496, 7.618, 9.208], [3.691, 0.022, 2.412], [2.153, 3.743, 6.816], [8.608, 2.248, 10.176], [1.367, 1.466, 1.644], [2.034, 2.057, 4.314], [1.232, 6.912, 8.573], [6.459, 0.641, 1.125], [9.828, 4.936, 6.767], [5.41, 8.669, 3.629], [0.574, 1.023, 9.648], [2.018, 9.3, 10.138], [3.283, 1.803, 9.801], [0.973, 9.534, 2.817], [7.348, 1.271, 7.142], [6.761, 7.894, 0.904], [5.855, 5.854, 3.231]]}}, "run_times": ["r²SCAN response to a field in our DFT code, 4 runs (98 to 100 atoms): 25 to 31 s each on one H100."]}